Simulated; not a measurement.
{"formula": "Sc3Ni6Zn2", "space_group": "Im-3m", "property": "relaxed structure and formation energy", "method": {"name": "r²SCAN", "program": "dft", "known_error": "On alloys and other crystals with few anions or none in our tests, it missed measured formation enthalpies by 0.05 eV per atom and volumes by 1.5% on average. Its competing phases and elements may have used any of our builds. Put on one zero, their energies agreed within 0.13 meV per atom in nine of ten, but about one magnetic run in fifty ended in another state."}, "notes": ["A learned potential took the relaxation's first steps, and DFT finished it. No distortion of lower symmetry was looked for, except any that an order of spins or orbitals brings, so the crystal may be unstable against one.", "The hull is built from a list of measured and predicted phases of these elements, in the same method. Most of those were relaxed by a learned potential and then loosely by DFT, which in a few left the potential's cell as it was.", "In our tests the cohesive energies of 22 transition metals missed by 0.4 eV per atom on average, and a compound carries its elements' errors in proportion.", "The states at the Fermi level are averaged over about 0.1 eV.", "The formation energy is relative to hcp Sc (ferromagnetic in r²SCAN, unlike the real metal; the moments lower that metal by about 40 meV per Sc atom), ferromagnetic fcc Ni and hcp Zn.", "Our list of phases has no other structure of this formula, so none was compared."], "values": {"formation_energy_eV_per_atom": -0.463, "energy_above_hull_meV_per_atom": 0, "cohesive_energy_eV_per_atom": 4.37, "band_gap_eV": 0.0, "states_at_fermi_level_per_eV_per_atom": 0.47, "unenhanced_sommerfeld_coefficient_mJ_per_K2_per_mol_of_atoms": 1.1, "density_g_per_cm3": 6.59, "volume_Å3_per_atom": 14.15, "magnetic_order": "none", "dimensions_of_bonding": 3, "is_polar": false, "nearest_neighbours_Å": {"Ni–Zn": 2.41, "Sc–Ni": 2.58}, "neighbours": {"Sc": "8 Ni (4 at 2.58 and 4 at 2.96 Å), 4 Zn at 3.04 Å and 5 Sc (1 at 3.51 and 4 at 3.56 Å)", "Ni": "2 Zn at 2.41 Å, 6 Ni (4 at 2.47 and 2 at 2.68 Å) and 4 Sc (2 at 2.58 and 2 at 2.96 Å)", "Zn": "6 Ni at 2.41 Å and 6 Sc at 3.04 Å [icosahedron]"}, "lowest_mixture_of_other_formulas": [{"formula": "Sc3Ni8Zn", "space_group": "R3m", "share_of_atoms": 0.636, "formation_energy_eV_per_atom": -0.437, "structure_is_from": "Alexandria"}, {"formula": "ScNiZn", "space_group": "Cmcm", "share_of_atoms": 0.318, "formation_energy_eV_per_atom": -0.48, "structure_is_by_analogy": true}, {"formula": "ScNi2Zn3", "space_group": "Imm2", "share_of_atoms": 0.045, "formation_energy_eV_per_atom": -0.379, "structure_is_from": "our own calculations"}], "energy_above_that_mixture_meV_per_atom": -14}, "structure": {"cell": {"a": 8.54}, "sites": [["Sc", "12e", 0.2945, 0, 0], ["Ni", "24h", 0, 0.3432, 0.3432], ["Zn", "8c", 0.25, 0.25, 0.25]], "relaxed_in": "r²SCAN", "before_relaxation": {"source": "a calculated one from the Alexandria database", "space_group": "Im-3m", "cell": {"a": 8.629}, "sites": [["Sc", "12e", 0.2938, 0, 0], ["Ni", "24h", 0, 0.3441, 0.3441], ["Zn", "8c", 0.25, 0.25, 0.25]]}}, "notes_on_the_results": {"notes": ["The relaxed crystal is itself among the listed phases, one from Alexandria.", "No lower state came from starting with parallel or opposed spins."]}, "run_times": {"relaxation_and_ground_state": ["The learned potential PET-OMat, first guess at the structure, which DFT may not use (22 atoms): 11 s on 4 vCPUs (AMD EPYC).", "r²SCAN single point, 7 runs (22 atoms): from 12 s (5×5×5 k-mesh, light settings) to 52 s (3×3×3 k-mesh, spin-polarised) on 4 vCPUs (Intel Xeon), summing to 3.0 min.", "r²SCAN single point, 5 runs (spin-polarised, light settings): from 11 s to 81 s (both of those: 22 atoms, 5×5×5 k-mesh) on 16 vCPUs, summing to 2.5 min.", "r²SCAN relaxation (22 atoms, 5×5×5 k-mesh, 6 steps): 10 s on 16 vCPUs (AMD EPYC).", "r²SCAN single point with band energies (22 atoms, 6×6×6 k-mesh, bands at 47 k-points): 12 s on 16 vCPUs (AMD EPYC).", "Together these used 60 vCPU-minutes."]}}